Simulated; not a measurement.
{"formula": "MnCoCuGa", "space_group": "F-43m", "property": "plasma frequency and Fermi velocity", "method": {"name": "r²SCAN", "program": "The DFT code and BoltzTraP2 26.3.1", "known_error": "In our tests on 28 metals, its plasma frequencies missed the measured ones by 13% in the median and were mostly too high, most of all in the magnets Fe and FeSn, at 1.7 and 2.6 times the measured."}, "notes": ["BoltzTraP2 interpolated the bands from 145 irreducible k-points. The sums over the Fermi surface are at 300 K, without spin–orbit coupling. The plasma frequency is Drude's, unscreened. All electrons are taken to have one mean free path λ, which isn't calculated. Correlations that make electrons heavier are left out.", "These are the figures of the magnetic order that is given, and can change much with that order.", "The remaining notes are on the crystal's structure and ground state.", "r²SCAN puts the magnetic metals Cr, Fe and Co too low in energy beside many of their compounds, so one that has been made can seem unstable, most of all where that element is among its competing phases.", "r²SCAN can give a metal moments that are too large, or that the real one lacks, and can choose the wrong order."], "values": {"plasma_frequency_eV": 6.61, "rms_fermi_velocity_1e5_m_per_s": 7.36, "resistivity_times_mean_free_path_1e-16_ohm_m2": 9.81, "spin_polarisation_of_current_percent": 76}, "structure": {"cell": {"a": 5.857}, "sites": [["Mn", "4a", 0, 0, 0], ["Co", "4c", 0.25, 0.25, 0.25], ["Cu", "4d", 0.75, 0.75, 0.75], ["Ga", "4b", 0.5, 0.5, 0.5]], "relaxed_in": "r²SCAN", "starting_structure": "a calculated one from the Open Quantum Materials Database"}, "ground_state": {"method": "r²SCAN", "program": "dft", "energy_above_hull_meV_per_atom": 34, "magnetic_order": "ferromagnetic"}, "notes_on_the_results": {"notes": ["The mean plasma frequency is 6.21 eV for the majority spin and 2.28 eV for the minority spin, which add in squares. In these sums the two spins have 0.16 and 0.23 states per eV and atom, with root-mean-square velocities of 10.9 and 3.29 × 10⁵ m/s. With one relaxation time, the current's spin polarisation is 76%, in favour of the majority spin."]}, "run_times": {"this_property": ["r²SCAN single point with band energies, 3 runs (4 atoms, 16×16×16 k-mesh, spin-polarised): from 15 s (bands at 56 k-points) to 36 s (bands at 320 k-points) on 4 vCPUs (AMD EPYC), summing to 71 s.", "BoltzTraP2, band interpolation and Boltzmann transport, 2 runs (4 atoms, 8 bands): 14 s (145 irreducible k-points) and 16 s (56 irreducible k-points) on 4 vCPUs (AMD EPYC).", "Together these used 6.7 vCPU-minutes."]}}